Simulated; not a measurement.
{"title": "K dissolved in OsAl", "series": ["Guests in OsAl, on the Al site", "Guests in OsAl, on the Os site", "K in intermetallic compounds, on a host atom's site"], "method": "Plane-wave PAW DFT in our DFT code, in a neutral periodic cell of the ideal crystal, of fixed size, at 0 K, with no zero-point energy or spin–orbit coupling. The learned potential PET-MAD-S 1.6 proposed starting structures, and gives none of the values. r²SCAN relaxed them with quicker settings: a 2×2×2 k-mesh, a smearing of 0.2 eV, coarser grids, larger cores for a host's late metals, and plane waves that fade out around 390 eV. r²SCAN's energies are single points at those structures, on a 5×5×5 mesh (interpolated from a coarser one) with that cutoff at 570 eV and a search for lower electronic and magnetic states, and are extrapolated from a smearing of 0.1 eV to none. PBEsol, RPBE and optB86b-vdW gave single points on the coarse mesh, with spin only where r²SCAN has moments and with those structures stretched to each one's own lattice, and take r²SCAN's correction for the mesh.", "definitions": "A solution energy is that of putting one guest atom in the crystal, and is positive where that costs energy. The guest comes from body-centred cubic K. A removed host atom goes to a reservoir at either of two limits. Each is where the host meets that pure element (hexagonal close-packed Os; face-centred cubic Al) or, if that comes first, where the other element's vacancies cost nothing. Each method has its own limits, which are named as in r²SCAN. These are outer bounds, which ignore antisites, the host's other compounds and any that the guest would form. A relaxation volume is by how much the defect would swell a free crystal, from the cell's pressure. The strain energy is roughly what that swelling would take off the solution energy, and hasn't been taken off. A route's highest saddle includes the making of any vacancy, and so is its activation energy in equilibrium, along its easiest direction. Routes and sites that aren't listed aren't compared, and may be lower.", "known_errors": "These solution energies haven't been checked against measurements. In compounds, activation energies were on average 51% off the measured ones, and 9 of 10 were too high. That misses our mark for the values. In tests, a final mesh 1.6 times as dense moved 9 solution energies by 0.03 eV on average (0.9% of their size, and 0.06 eV at most). Cells of twice the size moved 15 solution energies by 0.05 eV on average (1.4% of their size, and 0.19 eV at most). VASP in our DFT code's place moved 9 solution energies by 0.01 eV on average (0.3% of their size, and 0.03 eV at most).", "doubts": ["Some of these results are doubtful; see the notes after them."], "host": {"name": "OsAl", "structure": "CsCl type", "space_group": "Pm-3m (221)", "r²SCAN lattice constants, Å": [2.998, 2.998, 2.998], "r²SCAN bulk modulus, GPa": 253, "supercell": "108 sites, at least 12.72 Å from their images", "formation energy, eV per atom": {"r²SCAN": -0.44, "PBEsol": -0.35, "RPBE": -0.36, "optB86b-vdW": -0.37}, "r²SCAN mean Bader charges, e": {"Os": -2.29, "Al": 2.29}, "r²SCAN chemical potentials, in eV from the pure elements'": {"Os-rich": {"Os": 0.0, "Al": -0.89}, "Al-rich": {"Os": -0.89, "Al": 0.0}}}, "sites": {"on the Os site": {"solution energy, eV": {"against pure Os": {"r²SCAN": 5.5, "PBEsol": 5.2, "RPBE": 5.46, "optB86b-vdW": 5.03}, "Os-rich": {"r²SCAN": 5.5, "PBEsol": 5.2, "RPBE": 5.46, "optB86b-vdW": 5.03}, "Al-rich": {"r²SCAN": 4.62, "PBEsol": 4.49, "RPBE": 4.74, "optB86b-vdW": 4.29}}, "agreement": "r²SCAN, PBEsol, RPBE and optB86b-vdW put its value against pure Os from 5.03 to 5.50 eV, a spread of 9% of r²SCAN's value.", "in r²SCAN": {"guest's nearest atoms' distances, Å": {"Al": [2.79, 2.79, 2.79, 2.79, 2.79, 2.79, 2.79, 2.79], "Os": [3.03, 3.03, 3.03, 3.03, 3.05, 3.06]}, "guest's Bader charge, e": 0.46, "guest's Bader volume, Å³": 12.9, "guest's moment, μB": 0.0, "relaxation volume, Å³": 13.7, "those distances in the perfect crystal, Å": {"Al": [2.6, 2.6, 2.6, 2.6, 2.6, 2.6, 2.6, 2.6], "Os": [3.0, 3.0, 3.0, 3.0, 3.0, 3.0]}, "guest's distance from the site, Å": 0.0, "largest move of a host atom, Å": 0.19, "strain energy of the fixed cell, eV": 0.1, "atoms around the guest (x y z from it, Å)": "Al 1.61 -1.61 1.61; Al 1.61 1.61 1.61; Al -1.61 -1.61 1.61; Al -1.61 1.61 1.61; Al 1.61 -1.61 -1.61; Al 1.61 1.61 -1.61; Al -1.61 1.61 -1.61; Al -1.61 -1.61 -1.61; Os 3.03 0.00 0.00; Os -3.03 0.00 0.00; Os 0.00 -3.03 0.00; Os 0.00 3.03 0.00; Os 0.00 0.00 3.05; Os 0.00 0.00 -3.06"}}, "on the Al site": {"solution energy, eV": {"against pure Al": {"r²SCAN": 8.89, "PBEsol": 8.25, "RPBE": 8.57, "optB86b-vdW": 8.0}, "Os-rich": {"r²SCAN": 8.0, "PBEsol": 7.55, "RPBE": 7.85, "optB86b-vdW": 7.26}, "Al-rich": {"r²SCAN": 8.89, "PBEsol": 8.25, "RPBE": 8.57, "optB86b-vdW": 8.0}}, "agreement": "r²SCAN, PBEsol, RPBE and optB86b-vdW put its value against pure Al from 8.00 to 8.89 eV, a spread of 10% of r²SCAN's value.", "in r²SCAN": {"guest's nearest atoms' distances, Å": {"Os": [2.71, 2.71, 2.71, 2.71, 2.71, 2.71, 2.71, 2.71], "Al": [3.01, 3.01, 3.01, 3.01, 3.03, 3.03]}, "guest's Bader charge, e": 0.45, "guest's Bader volume, Å³": 11.0, "guest's moment, μB": 0.0, "relaxation volume, Å³": 10.8, "those distances in the perfect crystal, Å": {"Os": [2.6, 2.6, 2.6, 2.6, 2.6, 2.6, 2.6, 2.6], "Al": [3.0, 3.0, 3.0, 3.0, 3.0, 3.0]}, "guest's distance from the site, Å": 0.0, "largest move of a host atom, Å": 0.12, "strain energy of the fixed cell, eV": 0.06, "atoms around the guest (x y z from it, Å)": "Os -1.56 1.56 1.58; Os -1.56 -1.56 1.58; Os 1.56 1.56 -1.58; Os 1.56 -1.56 -1.58; Os -1.56 -1.56 -1.58; Os -1.56 1.56 -1.58; Os 1.56 1.56 1.58; Os 1.56 -1.56 1.58; Al 3.01 0.00 0.00; Al 0.00 -3.01 0.00; Al -3.01 0.00 0.00; Al 0.00 3.01 0.00; Al 0.00 0.00 3.03; Al 0.00 0.00 -3.03"}}}, "compared": {"Os-rich": {"lowest of these sites": {"r²SCAN": "Os site", "PBEsol": "Os site", "RPBE": "Os site", "optB86b-vdW": "Os site"}, "each route's highest saddle over the guest on its lowest site, eV": {"by Os vacancies": {"r²SCAN": 3.87, "PBEsol": 3.92, "RPBE": 3.53, "optB86b-vdW": 3.71}, "by Al vacancies": {"r²SCAN": 6.85, "PBEsol": 6.92, "RPBE": 6.31, "optB86b-vdW": 6.62}}, "lowest of these routes": {"r²SCAN": "by Os vacancies", "PBEsol": "by Os vacancies", "RPBE": "by Os vacancies", "optB86b-vdW": "by Os vacancies"}}, "Al-rich": {"lowest of these sites": {"r²SCAN": "Os site", "PBEsol": "Os site", "RPBE": "Os site", "optB86b-vdW": "Os site"}, "each route's highest saddle over the guest on its lowest site, or in a pair with a vacancy where that lies lower, eV": {"by Os vacancies": {"r²SCAN": 3.22, "PBEsol": 3.22, "RPBE": 3.0, "optB86b-vdW": 3.02}, "by Al vacancies": {"r²SCAN": 9.74, "PBEsol": 9.05, "RPBE": 8.67, "optB86b-vdW": 8.88}}, "such a pair's depth under the lowest site, with its vacancy paid for and with no clusters, eV": {"on Os sites": {"r²SCAN": 0.23, "PBEsol": 0.01, "RPBE": 0.19, "optB86b-vdW": 0.05}}, "lowest of these routes": {"r²SCAN": "by Os vacancies", "PBEsol": "by Os vacancies", "RPBE": "by Os vacancies", "optB86b-vdW": "by Os vacancies"}}}, "notes_on_the_results": {"doubts": ["The route by Os vacancies has doubts, which its own record lists.", "The route by Al vacancies has doubts, which its own record lists."]}, "run_times": ["r²SCAN relaxation of the perfect supercell, in our DFT code (108 atoms): 31 s on 16 vCPUs (AMD EPYC).", "r²SCAN single points at the full cutoff, on the fine mesh with a search for lower electronic states, and on the coarse mesh, in our DFT code, 3 runs (108 atoms): 37 to 58 s each on one H100.", "single points in PBEsol, RPBE, optB86b-vdW, in our DFT code, 3 runs (108 atoms): 10 to 16 s each on one H100.", "relaxations of a reference crystal or molecule in each functional, in our DFT code, 8 runs (1 to 2 atoms): 6 to 20 s each on 8 vCPUs (AMD EPYC, Intel Xeon 6975P-C).", "a search for single sites' forms with the learned potential PET-MAD-S 1.6, which only proposes structures, 2 runs (108 atoms): 65 to 67 s each on 4 vCPUs (AMD EPYC).", "r²SCAN relaxations of one site, in our DFT code, 2 runs (108 atoms): 49 to 59 s each on 8 vCPUs (AMD EPYC 9755)."]}